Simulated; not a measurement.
{"formula": "NiAu2InO6", "space_group": "C2/c", "property": "Bader charges", "method": {"name": "r²SCAN+U (U = 2.4 eV on Ni), with Bader's analysis of the density", "program": "our DFT code", "known_error": "In our tests on over 100 crystals, our DFT code's and VASP's mean charges of an element differed by 0.01 e in the median, and by about 0.3 e at most, in perchlorates, where our DFT code's match a calculation with all the electrons."}, "notes": ["Sites are numbered by element in the order of the structure's list, and are given only where an element's atoms differ by 0.05 e or more.", "A Bader charge is not an oxidation state: in a salt it's usually smaller, and in an alloy it also counts how the atoms share the space.", "Our own script averages the atoms' charges, and gives any maximum of the density on a bond between two like atoms of a non-metal or metalloid to those atoms.", "The values leave out spin–orbit coupling.", "The remaining notes are on the crystal's structure and ground state.", "In our tests on oxides, the gap in r²SCAN with a U missed measured ones by 0.5 eV on average, and was about as often too wide as too narrow.", "r²SCAN+U can choose the wrong magnetic order, or give one to a crystal that really has none."], "caution": "The crystal's structure or ground state is in some doubt; see the notes after the results.", "structure": {"cell": {"a": 11.729, "b": 7.213, "c": 5.767, "beta": 103.47}, "sites": [["Ni", "4e", 0, 0.1113, 0.25], ["Au", "8f", 0.247, 0.363, 0.2502], ["In", "4e", 0, 0.6642, 0.25], ["O", "8f", 0.077, 0.3064, 0.1314], ["O", "8f", 0.084, 0.0788, 0.6315], ["O", "8f", 0.1781, 0.3863, 0.7213]], "relaxed_in": "r²SCAN+U (U = 2.4 eV on Ni)", "starting_structure": "a calculated one from the Alexandria database"}, "values": {"mean_charges_e": {"Ni": 1.47, "Au": 1.23, "In": 1.99, "O": -0.99}, "charges_of_unlike_sites_e": {"O1": -1.01, "O2": -0.99, "O3": -0.96}, "mean_basin_volumes_Å3": {"Ni": 8.2, "Au": 16.1, "In": 12.1, "O": 11.0}}, "ground_state": {"method": "r²SCAN+U", "program": "our DFT code", "energy_above_hull_meV_per_atom": 59, "magnetic_order": "antiferromagnetic"}, "notes_on_the_results": {"notes": ["The remaining notes are on the crystal's structure and ground state.", "The crystal's relaxation moved far from the starting structure."]}, "run_times": {"this_property": ["Our DFT code, r²SCAN+U single point with Bader charges (40 atoms, 90 k-points, spin-polarised): 75 s on 16 vCPUs (AMD EPYC)."]}}